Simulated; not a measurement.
{"formula": "Y2AlF9", "space_group": "P-3m1", "property": "electric field gradients and quadrupole couplings", "method": {"name": "r²SCAN", "program": "dft", "known_error": "In our tests on 74 crystals, 83 quadrupole couplings of various elements lay typically 10% from the measured ones, and within 25% four times in five, though small ones can be far off."}, "notes": ["The gradients are for atoms at rest. Vzz is the tensor's principal value of largest size. A coupling is the size of eQVzz/h, for the isotope's tabulated quadrupole moment Q (Stone, IAEA, INDC(NDS)-0833, 2021). A site's number counts its element's sites in the structure's order.", "The remaining notes are on the crystal's structure and ground state.", "The gap of a halide in r²SCAN is typically 25 to 35% too narrow, by our tests."], "values": {"sites": {"Y": {"Vzz_1e21_V_per_m2": -1.36, "asymmetry": 0.0}, "Al": {"Vzz_1e21_V_per_m2": 0.13, "asymmetry": 0.0, "Vzz_axis": "along c", "isotope": "27Al", "quadrupole_coupling_size_MHz": 0.461, "highest_NQR_line_MHz": 0.138}, "F1": {"Vzz_1e21_V_per_m2": 3.83, "asymmetry": 0.04}, "F2": {"Vzz_1e21_V_per_m2": 8.12, "asymmetry": 0.01}}}, "structure": {"cell": {"a": 5.77, "c": 7.152}, "sites": [["Y", "2d", "1/3", "2/3", 0.309], ["Al", "1a", 0, 0, 0], ["F", "3f", 0.5, 0, 0.5], ["F", "6i", 0.1487, 0.8513, 0.1445]], "relaxed_in": "r²SCAN", "starting_structure": "a calculated one, made by putting other elements into a structure from the Materials Project or the Crystallography Open Database and relaxing it with the learned potential PET-OMat"}, "ground_state": {"method": "r²SCAN", "program": "dft", "energy_above_hull_meV_per_atom": 73, "magnetic_order": "none"}, "notes_on_the_results": {"notes": ["By Löwdin's projections, Al's p orbital along the axis of Vzz holds 0.35 electrons, and the two across it 0.35 each on average. These counts move charge from anions to cations, so they compare only between sites with like neighbours, and to about 0.03 electron. In our tests an imbalance of under 0.2 electron followed the gradient poorly.", "The remaining notes are on the crystal's structure and ground state.", "The crystal's relaxation began in space group P321 with 12 atoms in the primitive cell, and ended within 0.03 Å of the higher symmetry of space group P-3m1."]}, "run_times": {"this_property": ["r²SCAN single point with electric field gradients (12 atoms, 243 k-points): 14 s on 4 vCPUs (AMD EPYC).", "r²SCAN single point (12 atoms, 243 k-points): 17 s on 4 vCPUs (AMD EPYC).", "Together these used 2.1 vCPU-minutes."]}}